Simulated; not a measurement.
{"formula": "CsH3P2O6", "space_group": "P-1", "property": "large polarons", "method": {"name": "r²SCAN, by Fröhlich's model and Feynman's solution of it, from the band masses, the Born charges and the vibrations at Γ", "program": "dft", "known_error": "In our tests on six simple semiconductors and halides, the electrons' coupling lay within 20% of the value that follows from measurements in five (listed by Devreese, arXiv:cond-mat/0004497) and was half of it in CuCl (whose measured phonon we took from memory), and holes, edges of d or f bands and compounds of Pb, Bi or Po weren't tested."}, "notes": ["Masses are in electron masses, at the polar phonons' energy from each band edge, and α is the Fröhlich coupling. The model leaves out short-range forces, which can trap a carrier whatever its α.", "Here k is in the reciprocal vectors of the cell that is given.", "The remaining notes are on the crystal's structure and ground state.", "The gap in r²SCAN is typically 20 to 30% too narrow, by our tests."], "caution": "Some of these results are doubtful; see the notes after them.", "values": {"electron_frohlich_coupling": 5.87, "electron_polaron_binding_meV": null, "electron_polaron_mass_m_e": null, "hole_frohlich_coupling": null, "hole_polaron_binding_meV": null, "hole_polaron_mass_m_e": null, "mean_longitudinal_polar_phonon_meV": 63}, "structure": {"cell": {"a": 7.468, "b": 7.588, "c": 7.822, "alpha": 88.66, "beta": 64.75, "gamma": 61.62}, "sites": [["Cs", "2i", 0.0403, 0.3026, 0.2704], ["H", "2i", 0.0901, 0.7945, 0.2584], ["H", "2i", 0.3841, 0.2107, 0.8257], ["H", "2i", 0.4585, 0.7097, 0.6775], ["P", "2i", 0.3482, 0.0323, 0.6356], ["P", "2i", 0.4552, 0.5712, 0.1435], ["O", "2i", 0.1384, 0.2105, 0.6382], ["O", "2i", 0.2398, 0.7944, 0.1977], ["O", "2i", 0.3446, 0.41, 0.876], ["O", "2i", 0.3353, 0.8346, 0.6458], ["O", "2i", 0.3828, 0.4503, 0.2873], ["O", "2i", 0.4002, 0.0672, 0.8009]], "relaxed_in": "r²SCAN", "starting_structure": "a calculated one from the Materials Project"}, "ground_state": {"method": "r²SCAN", "program": "dft", "energy_above_hull_meV_per_atom": 38, "magnetic_order": "none"}, "notes_on_the_results": {"notes": ["ε∞ is 2.40 and ε₀ is 7.91, and 1/ε∞ − 1/ε₀, as a mean over directions, is 0.286. The longitudinal polar modes that screen most lie between 10 and 273 meV. One mean stands for them only roughly.", "Electrons, at Γ: the conductivity mass is 1.4, and α uses ⟨√m⟩² = 1.5. Summed over the polar modes, α is 5.87, and with a mean phonon of 63 meV the length √(ħ/2mω) is 6.4 Å. The polaron is bound by 410 meV, and its mass is 11. The polaron's binding and mass count as no value, since so strongly coupled a carrier may well trap itself and hop, which a large polaron's model doesn't describe.", "Holes, at the zone-boundary point k = (0, 0.5, 0): the conductivity mass is 11, and α uses ⟨√m⟩² = 14. Summed over the polar modes, α is 17.96, and with a mean phonon of 64 meV the length √(ħ/2mω) is 2.1 Å. The polaron is bound by 2380 meV, and its mass is 31000. With the band's anisotropy, the coupling is taken to add to the polaron's mass as α = 20.05 would in a round band. By direction and band, the masses run from about 6.4 to 34 or more, so one mass stands for them only roughly. The polaron's binding and mass are unsure, since so strongly coupled a carrier may well trap itself and hop, which a large polaron's model doesn't describe. None of these numbers for the holes counts as a value, since in r²SCAN another valley at the zone-boundary point k = (0.5, 0, 0.5), or a flat stretch of the band, lies within 0.05 eV of their edge, and the model leaves that out."]}, "run_times": {"this_property": ["r²SCAN DFPT Γ-point phonons, permittivity and Born charges with their ground state (24 atoms, 3×3×3 k-mesh, further k-points of its own for the field's response): 52 s on 16 vCPUs (Intel Xeon).", "r²SCAN single point with band energies, 2 runs (24 atoms, 3×3×3 k-mesh, bands at 189 k-points): 10 s each on 16 vCPUs (AMD EPYC).", "r²SCAN single point with band energies, 2 runs (24 atoms, 3×3×3 k-mesh, bands at 7 k-points): 11 to 13 s each on 4 vCPUs (AMD EPYC).", "Together these used 21 vCPU-minutes."]}}